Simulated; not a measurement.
{"formula": "ZnCr2Se4", "space_group": "Fd-3m", "property": "magnetocrystalline anisotropy and orbital moments", "method": {"name": "r²SCAN with spin–orbit coupling, by second variation with a local stand-in for r²SCAN's exchange–correlation kernel in the spins' response", "program": "dft", "known_error": "We haven't tested its orbital moments against measurements."}, "notes": ["The crystal and its order are cubic, so to second order in the coupling no direction is favoured. The fourth-order constant that is left isn't calculated.", "Orbital moments are means over a site's atoms, within atomic spheres, in second variation, and positive where parallel to the atom's spin.", "The finest k-mesh has 64 points, with 162 empty bands and a smearing of 0.05 eV.", "The remaining notes are on the crystal's structure and ground state.", "r²SCAN can choose the wrong magnetic order, or give one to a crystal that really has none."], "caution": "The crystal's structure or ground state is in some doubt; see the notes after the results.", "structure": {"origin_choice": 2, "cell": {"a": 10.536}, "sites": [["Zn", "8a", 0.125, 0.125, 0.125], ["Cr", "16d", 0.5, 0.5, 0.5], ["Se", "32e", 0.2594, 0.2594, 0.2594]], "relaxed_in": "r²SCAN", "starting_structure": "a calculated one from the Materials Project"}, "values": {"anisotropy_constant_MJ_per_m3": null, "spin_magnetisation_T": 0.48, "orbital_moments_μB": {"spins along a": {"Cr": -0.004, "Se": 0.002}}}, "measured": ["Measured: saturation moment per atom 0.8571 μB (spinel, 2 K, magnetisation).", "Measured: saturation moment per atom 0.82 μB (spinel, in a saturating field, 5 K, magnetometry)."], "ground_state": {"method": "r²SCAN", "program": "dft", "energy_above_hull_meV_per_atom": 0, "magnetic_order": "ferromagnetic"}, "notes_on_the_results": {"notes": ["Spin–orbit coupling is added to the collinear state by second variation. In r²SCAN the spin moments within atomic spheres are Cr 2.92, Se −0.09 μB. Without spin–orbit coupling, and on a rough k-mesh, the gap is about 0.7 eV.", "The remaining notes are on the crystal's structure and ground state.", "Without a U, the gap in r²SCAN of a compound with moments on an open d shell can be several times too narrow."]}, "run_times": {"this_property": ["r²SCAN single point with force-theorem magnetic anisotropy (14 atoms, 4×4×4 k-mesh, spin-polarised): 36 s on 4 vCPUs (AMD EPYC)."]}}